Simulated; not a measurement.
{"formula": "InTi5Se2S6", "space_group": "C2/m", "property": "orbital make-up of the electronic states", "method": {"name": "r²SCAN, with Löwdin's projections of the states", "program": "our DFT code", "known_error": "In our tests on 61 crystals, our DFT code and VASP agreed within 0.05 eV on a centre and 1 point on a share nine times in ten, but another choice of orbitals often changes a share by 10 to 60% of itself, and typically moves a centre by 0.1 eV, or by 0.3 for an early metal's d and 0.7 for a metal's p."}, "notes": ["Our DFT code projects the states on free atoms' orbitals, made orthogonal by Löwdin's method, and our own script averages over energy, so counts and shares are approximate.", "A shell's centre is the mean energy of the middle 80% of its filled states, over all its element's atoms, and its marks are the means around their 10% and 90% points. Its count includes its share of the bonds, so a formally empty shell has one too.", "Energies are from the Fermi level, and states are counted down to −17 eV. A shell may have gaps between its marks, so its centre is a mean and needn't be a level. Weight in a distant band can pull a mark far out, and the centre too.", "Densities of states are of both spins, and are converged to about 5%, except beside narrow peaks and in dips. Those at the Fermi level are averaged over about 0.1 eV, so beside a steep edge they take in its tail.", "The rest of the states lies in shells that aren't named, such as most elements' outer s, or in no orbital, as between the atoms. Most metals' empty p shells aren't projected on, so their neighbours' counts and shares take in part of that weight.", "These states are calculated without spin–orbit coupling, which would split In 5p and Se 4p.", "The remaining notes are on the crystal's structure and ground state.", "Without a U, r²SCAN can turn an insulating sulfide or selenide with moments into a metal, as r²SCAN did GaV₄S₈ in our tests, though most such metals had no gap in HSE06 either.", "r²SCAN can give a metal moments that are too large, or that the real one lacks, and can choose the wrong order."], "caution": "The crystal's structure or ground state is in some doubt; see the notes after the results.", "structure": {"cell": {"a": 17.992, "b": 3.475, "c": 8.992, "beta": 105.57}, "sites": [["In", "2a", 0, 0, 0], ["Ti", "2d", 0, 0.5, 0.5], ["Ti", "4i", 0.1662, 0, 0.4928], ["Ti", "4i", 0.2074, 0, 0.8494], ["Se", "4i", 0.4153, 0, 0.6882], ["S", "4i", 0.078, 0, 0.6572], ["S", "4i", 0.2581, 0, 0.3319], ["S", "4i", 0.3372, 0, 0.0092]], "relaxed_in": "r²SCAN", "starting_structure": "a calculated one, made by putting other elements into a structure from the Materials Project or the Crystallography Open Database and relaxing it with the learned potential PET-OMat"}, "values": {"filled_shells": {"In 5s": {"electrons_per_atom": 1.8, "centre_eV": -3.99, "lower_mark_eV": -6.6, "upper_mark_eV": -1.9}, "In 5p": {"electrons_per_atom": 1.0, "centre_eV": null, "lower_mark_eV": null, "upper_mark_eV": -1.9}, "Ti 3d": {"electrons_per_atom": 2.8, "centre_eV": -2.96, "lower_mark_eV": null, "upper_mark_eV": -0.2}, "Se 4p": {"electrons_per_atom": 4.5, "centre_eV": -3.42, "lower_mark_eV": -5.6, "upper_mark_eV": -1.8}, "S 3p": {"electrons_per_atom": 4.6, "centre_eV": -4.26, "lower_mark_eV": -6.1, "upper_mark_eV": -2.6}}, "states_at_the_fermi_level_per_eV_per_atom": 0.37, "mean_states_per_eV_per_atom_in_ranges_from_the_fermi_level": {"−1.5 to 0 eV": 0.27, "−0.3 to 0 eV": 0.54, "0 to 0.3 eV": 0.47, "0 to 1.5 eV": 0.88}, "shares_at_the_fermi_level_percent": {"Ti 3d": 83, "S 3p": 7, "Se 4p": 4, "In 5p": 2, "In 5s": 1, "the rest": 4}, "states_at_the_fermi_level_per_eV_per_atom_of_its_element": {"In 5s": 0.031, "In 5p": 0.089, "Ti 3d": 0.85, "Se 4p": 0.1, "S 3p": 0.058}}, "ground_state": {"method": "r²SCAN", "program": "our DFT code", "energy_above_hull_meV_per_atom": 38, "magnetic_order": "antiferromagnetic", "kind_of_order_is_decided_in_this_method": false}, "notes_on_the_results": {"notes": ["Part of In 5p lies far down, among the s bands, which pull its lower mark down to −13.8 eV, and can pull its centre too, which comes out at −6.07 eV, so neither is given as a value.", "Part of Ti 3d lies far down, among the s bands, which pull its lower mark down to −7.8 eV, so that isn't given as a value.", "Within 1.5 eV of the Fermi level the density of states, per eV and atom and averaged over about 0.1 eV, is highest (1.26) at +1.35 eV. Within 1.5 eV of the Fermi level it is lowest (0.018) at −0.95 eV.", "The remaining notes are on the crystal's structure and ground state.", "The magnetic order is undecided, since the lowest states are too close to rank with confidence."]}, "run_times": {"this_property": ["Our DFT code, r²SCAN single point with density of states (28 atoms, 10×10×10 k-mesh, 19×19×19 k-mesh for the density of states, spin-polarised): 35 min on 32 vCPUs (AMD EPYC)."]}}